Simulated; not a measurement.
{"formula": "Ba3ThZr2O9", "space_group": "P-3m1", "property": "Bader charges", "method": {"name": "r²SCAN, with Bader's analysis of the density", "program": "our DFT code", "known_error": "In our tests on over 100 crystals, our DFT code's and VASP's mean charges of an element differed by 0.01 e in the median, and by about 0.3 e at most, in perchlorates, where our DFT code's match a calculation with all the electrons."}, "notes": ["A Bader charge is not an oxidation state: in a salt it's usually smaller, and in an alloy it also counts how the atoms share the space.", "Our own script averages the atoms' charges, and gives any maximum of the density on a bond between two like atoms of a non-metal or metalloid to those atoms.", "The values leave out spin–orbit coupling.", "The remaining notes are on the crystal's structure and ground state.", "The gap in r²SCAN is typically 20 to 30% too narrow, by our tests.", "With spin–orbit coupling a gap in r²SCAN is usually too narrow, so it needn't be nearer the real one than the gap without."], "structure": {"cell": {"a": 6.094, "c": 7.552}, "sites": [["Ba", "1a", 0, 0, 0], ["Ba", "2d", "1/3", "2/3", 0.3153], ["Th", "1b", 0, 0, 0.5], ["Zr", "2d", "1/3", "2/3", 0.8403], ["O", "3e", 0.5, 0, 0], ["O", "6i", 0.1727, 0.8273, 0.6814]], "relaxed_in": "r²SCAN", "starting_structure": "a calculated one from the Alexandria database"}, "values": {"mean_charges_e": {"Ba": 1.59, "Th": 2.67, "Zr": 2.65, "O": -1.41}, "mean_basin_volumes_Å3": {"Ba": 24.1, "Th": 17.0, "Zr": 9.9, "O": 14.9}}, "ground_state": {"method": "r²SCAN", "program": "our DFT code", "energy_above_hull_meV_per_atom": 48, "magnetic_order": "none"}, "run_times": {"this_property": ["Our DFT code, r²SCAN single point with Bader charges (15 atoms, 144 k-points): 24 s on 4 vCPUs (Intel Xeon)."]}}